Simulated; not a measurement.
{"formula": "Sc2S2IBr", "space_group": "Pmm2", "property": "one free layer's structure and bands, and the energy to peel it off the crystal", "method": {"name": "r²SCAN+rVV10, with HSE06 for the gap that is marked so", "program": "dft", "known_error": "In our tests its exfoliation energies lay within the wide scatter of measurements for three crystals and 35% under the one measurement for a fourth, the gaps of 11 monolayers were on average a fifth narrower than tunnelling spectra give on a substrate (which itself narrows them), and the ionisation energies of three dichalcogenides were within 0.15 eV of the usual values on a substrate, so that with the narrow gaps their affinities came out 0.4 to 0.6 eV too large, while wide-gap BN's ionisation energy was 1.5 eV too small. Those tests were all without HSE06."}, "notes": ["Here k is in the reciprocal vectors of the layer's cell.", "The layer is polar, so its ionisation energies and affinities are for its lower face and then its upper one, by the heights in its structure.", "The layer's other figures leave out spin–orbit coupling.", "The shortest contact between the crystal's layers is I–Br.", "The layer was relaxed with about 14 Å of vacuum between its images, keeping its symmetry, and wasn't tested for distortions or unstable vibrations. Its cell is converged to about 0.3% by its stress, with any steps made between relaxations in fixed cells.", "The space group and the ground state are the bulk crystal's, as are the sizes of the errors in the later notes, though their warnings about the method hold for the layer too.", "The remaining notes are on the crystal's structure and ground state.", "The gap in r²SCAN+rVV10 is typically 20 to 30% too narrow, by our tests.", "With spin–orbit coupling a gap in r²SCAN+rVV10 is usually too narrow, so it needn't be nearer the real one than the gap without."], "caution": "Some of these results are doubtful; see the notes after them.", "values": {"exfoliation_energy_meV_per_Å2": 13.3, "exfoliation_energy_meV_per_atom": 43, "layer_band_gap_eV": 2.15, "layer_gap_is_direct": null, "layer_least_direct_gap_eV": 2.21, "layer_least_direct_gap_at": "Γ", "layer_band_gap_hse06_eV": 2.82, "layer_band_gap_with_spin_orbit_eV": 2.06, "layer_ionisation_energy_eV": [6.66, 6.51], "layer_electron_affinity_eV": [4.51, 4.35], "layer_step_in_vacuum_level_eV": 0.16, "layer_magnetic_order": "none", "layer_thickness_between_outermost_nuclei_Å": 6.05, "layer_strain_when_freed_percent": {"least": -0.2, "greatest": -0.1}, "layer_spacing_in_the_crystal_Å": 8.45, "shortest_contact_between_layers_Å": 4.01}, "structure": {"free_layer": {"layer_group_in_its_standard_setting": "pmm2", "cell": {"a": 3.824, "b": 5.07, "gamma": 90.0}, "columns": ["element", "x", "y", "height_Å"], "atoms": [["Sc", 0.0, 0.0, -1.164], ["Sc", 0.5, 0.5, 0.889], ["S", 0.0, 0.5, -0.83], ["S", 0.5, 0.0, 0.572], ["I", 0.0, 0.5, 3.023], ["Br", 0.5, 0.0, -3.023]], "relaxed_in": "r²SCAN+rVV10"}, "bulk_crystal": {"cell": {"a": 3.828, "b": 5.082, "c": 8.449}, "sites": [["Sc", "1a", 0, 0, 0], ["Sc", "1d", 0.5, 0.5, 0.2396], ["S", "1b", 0, 0.5, 0.0358], ["S", "1c", 0.5, 0, 0.2048], ["I", "1b", 0, 0.5, 0.4912], ["Br", "1c", 0.5, 0, 0.7801]], "relaxed_in": "r²SCAN+rVV10", "starting_structure": "a calculated one from the Open Quantum Materials Database"}}, "ground_state": {"method": "r²SCAN+rVV10", "program": "dft", "energy_above_hull_meV_per_atom": 3, "magnetic_order": "none"}, "notes_on_the_results": {"notes": ["The layer's gap comes out indirect, with its valence top at Γ and its conduction bottom at a point near k = (0.47, 0.12), but by under 0.1 eV, too little for the method to settle.", "In HSE06, by the DFT code, at the same positions and without spin–orbit coupling or a dipole correction, the layer's gap is 2.82 eV, direct or nearly so. The crystal's gap in HSE06 is 2.69 eV.", "In the DFT code's r²SCAN+rVV10, with no dipole correction, the layer's gap is 2.06 eV with spin–orbit coupling and 2.15 eV without."]}, "run_times": {"this_property": ["r²SCAN+rVV10 single point, 6 runs (6 atoms): from 9 s (18 k-points, cell with vacuum) to 17 s (30 k-points, cell with vacuum) on 4 vCPUs (Intel Xeon), summing to 81 s.", "r²SCAN+rVV10 relaxation in a fixed cell, 4 runs (6 atoms, 30 k-points, cell with vacuum): from 12 s to 23 s (both of those: 4 steps) on 4 vCPUs (Intel Xeon), summing to 71 s.", "r²SCAN+rVV10 single point with band energies, 6 runs (6 atoms, cell with vacuum): from 15 s (30 k-points, bands at 18 k-points) to 34 s (30 k-points, bands at 58 k-points) on 4 vCPUs (Intel Xeon), summing to 2.4 min.", "HSE06 single point with band energies, 2 runs (6 atoms, bands at 2 k-points): 12 s (64 k-points) and 13 s (30 k-points) on 16 vCPUs (AMD EPYC).", "r²SCAN+rVV10+SOC single point with band energies (6 atoms, 18 k-points, bands at 12 k-points, cell with vacuum): 12 s on 16 vCPUs (Intel Xeon).", "Together these used 30 vCPU-minutes."]}}